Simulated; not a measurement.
{"formula": "Cr2Ti3Sn(PO4)6", "space_group": "P1", "property": "band gap", "method": {"name": "HSE06, without phonons or spin–orbit coupling, but for the values that name the coupling", "program": "dft", "known_error": "In our tests on 44 magnetic insulators of 3d metals, HSE06 missed the measured gap, mostly an edge of absorption, by 0.7 eV on average, and was usually too wide."}, "notes": ["The least direct gap is taken within one spin.", "HSE06 can hold up moments and open a false gap in a compound that is really a metal, as many with one d electron or a mixed valence are.", "That is with the moments along c, and is only an estimate, since a magnet's band edges may be other states in the two methods.", "Coordinates of k are in the reciprocal axes of the conventional cell.", "The remaining notes are on the crystal's structure and ground state.", "r²SCAN+U can choose the wrong magnetic order, or give one to a crystal that really has none.", "With a U, an order of the d orbitals can distort a crystal far more than it really does."], "caution": "The crystal's structure or ground state is in some doubt; see the notes after the results.", "values": {"band_gap_eV": 1.56, "gap_type": "between opposite spins", "valence_top_at": "zone-boundary point k = (0, 0, 0.5)", "conduction_bottom_at": "zone-boundary point k = (0.5, −0.5, 0)", "least_direct_gap_eV": 1.59, "least_direct_gap_at": "zone-boundary point k = (0.5, −0.5, 0.5)", "band_gap_with_spin_orbit_eV": 1.56, "sizes_of_the_largest_moments_within_atomic_spheres_μB": {"Cr": 3.27, "Ti": 0.69}}, "structure": {"cell": {"a": 8.489, "b": 8.494, "c": 8.68, "alpha": 118.42, "beta": 91.64, "gamma": 118.94}, "sites": [["Cr", "1a", 0, 0, 0], ["Cr", "1a", 0.4937, 0.0066, 0.5053], ["Ti", "1a", 0.135, 0.7203, 0.8604], ["Ti", "1a", 0.3477, 0.3009, 0.6514], ["Ti", "1a", 0.6381, 0.7241, 0.3629], ["Sn", "1a", 0.8492, 0.2954, 0.147], ["P", "1a", 0.043, 0.8103, 0.2606], ["P", "1a", 0.2431, 0.5229, 0.4688], ["P", "1a", 0.443, 0.2208, 0.9635], ["P", "1a", 0.5438, 0.7983, 0.0387], ["P", "1a", 0.7325, 0.4901, 0.5411], ["P", "1a", 0.9487, 0.2179, 0.7571], ["O", "1a", 0.0115, 0.5929, 0.2004], ["O", "1a", 0.055, 0.8402, 0.098], ["O", "1a", 0.0839, 0.3389, 0.2765], ["O", "1a", 0.1089, 0.2017, 0.6901], ["O", "1a", 0.1752, 0.6312, 0.6168], ["O", "1a", 0.2389, 0.9857, 0.4216], ["O", "1a", 0.2505, 0.0406, 0.9478], ["O", "1a", 0.3091, 0.4056, 0.5149], ["O", "1a", 0.3928, 0.8322, 0.999], ["O", "1a", 0.4021, 0.6976, 0.4482], ["O", "1a", 0.417, 0.1903, 0.7728], ["O", "1a", 0.4899, 0.4357, 0.12], ["O", "1a", 0.4982, 0.5787, 0.878], ["O", "1a", 0.5626, 0.826, 0.2261], ["O", "1a", 0.5741, 0.3152, 0.5657], ["O", "1a", 0.6026, 0.1865, 0.9847], ["O", "1a", 0.6646, 0.6052, 0.5002], ["O", "1a", 0.7442, 0.9724, 0.0525], ["O", "1a", 0.7542, 0.0437, 0.5989], ["O", "1a", 0.7826, 0.3611, 0.3805], ["O", "1a", 0.888, 0.8314, 0.3259], ["O", "1a", 0.8967, 0.6616, 0.7264], ["O", "1a", 0.9445, 0.18, 0.9175], ["O", "1a", 0.9879, 0.4379, 0.8302]], "relaxed_in": "r²SCAN+U (U = 1 eV on Cr and 1.4 eV on Ti)", "starting_structure": "a calculated one from the Materials Project"}, "ground_state": {"method": "r²SCAN+U", "program": "dft", "energy_above_hull_meV_per_atom": 58, "band_gap_eV": 0.66, "band_gap_with_spin_orbit_eV": 0.66, "magnetic_order": "ferrimagnetic", "kind_of_order_is_decided_in_this_method": false}, "notes_on_the_results": {"notes": ["The valence top is in the spin of the positive moments, and the conduction bottom in the other.", "Spin–orbit coupling doesn't change the gap in r²SCAN+U on this structure, and so is taken not to change HSE06's.", "The remaining notes are on the crystal's structure and ground state.", "The crystal's relaxation began in space group R3 with 36 atoms in the primitive cell, and didn't keep that symmetry.", "The magnetic order is undecided, since the lowest states are too close to rank with confidence."]}, "run_times": {"this_property": ["HSE06 single point with band energies (36 atoms, 3×3×3 k-mesh, bands at 7 k-points, spin-polarised): 2.5 min on 32 vCPUs (AMD EPYC)."]}}